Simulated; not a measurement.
{"formula": "Cs2SrBrCl3", "space_group": "Immm", "property": "electric field gradients and quadrupole couplings", "method": {"name": "r²SCAN+rVV10", "program": "dft", "known_error": "In our tests on 74 crystals, 83 quadrupole couplings of various elements lay typically 10% from the measured ones, and within 25% four times in five, though small ones can be far off."}, "notes": ["The gradients are for atoms at rest. Vzz is the tensor's principal value of largest size. A coupling is the size of eQVzz/h, for the isotope's tabulated quadrupole moment Q (Stone, IAEA, INDC(NDS)-0833, 2021). A site's number counts its element's sites in the structure's order.", "The remaining notes are on the crystal's structure and ground state.", "The gap of a halide in r²SCAN+rVV10 is typically 25 to 35% too narrow, by our tests."], "caution": "Some of these results are doubtful; see the notes after them.", "values": {"sites": {"Cs": {"Vzz_1e21_V_per_m2": -4.52, "asymmetry": 0.15, "isotope": "133Cs", "quadrupole_coupling_size_MHz": 0.375, "highest_NQR_line_MHz": 0.08}, "Sr": {"Vzz_1e21_V_per_m2": 2.33, "asymmetry": 0.6, "isotope": "87Sr", "quadrupole_coupling_size_MHz": 17.2, "highest_NQR_line_MHz": 2.78}, "Br": {"Vzz_1e21_V_per_m2": -2.44, "asymmetry": 0.92, "isotope": "79Br", "quadrupole_coupling_size_MHz": 18.2, "highest_NQR_line_MHz": 10.3}, "Cl1": {"Vzz_1e21_V_per_m2": -1.42, "asymmetry": 0.44, "Vzz_axis": "along c", "isotope": "35Cl", "quadrupole_coupling_size_MHz": 2.81, "highest_NQR_line_MHz": 1.45}, "Cl2": {"Vzz_1e21_V_per_m2": -0.33, "asymmetry": 0.43, "Vzz_axis": "along a", "isotope": "35Cl", "quadrupole_coupling_size_MHz": 0.65, "highest_NQR_line_MHz": 0.335}}}, "structure": {"cell": {"a": 5.597, "b": 5.846, "c": 17.322}, "sites": [["Cs", "4i", 0, 0, 0.3571], ["Sr", "2a", 0, 0, 0], ["Br", "2d", 0.5, 0, 0.5], ["Cl", "2b", 0, 0.5, 0.5], ["Cl", "4i", 0, 0, 0.1641]], "relaxed_in": "r²SCAN+rVV10", "starting_structure": "a calculated one from the Alexandria database"}, "ground_state": {"method": "r²SCAN+rVV10", "program": "dft", "energy_above_hull_meV_per_atom": 75, "magnetic_order": "none"}, "notes_on_the_results": {"notes": ["By Löwdin's projections, Cl1's p orbital along the axis of Vzz holds 1.85 electrons, and the two across it 1.82 each on average; Cl2's p orbital along the axis of Vzz holds 1.87 electrons, and the two across it 1.84 each on average. These counts move charge from anions to cations, so they compare only between sites with like neighbours, and to about 0.03 electron. In our tests an imbalance of under 0.2 electron followed the gradient poorly.", "Where the asymmetry is near 1, Vzz's sign and axis say little."]}, "run_times": {"this_property": ["r²SCAN+rVV10 single point with electric field gradients (7 atoms, 147 k-points): 21 s on 4 vCPUs (Intel Xeon).", "r²SCAN+rVV10 single point (7 atoms, 147 k-points): 14 s on 4 vCPUs (Intel Xeon).", "Together these used 2.3 vCPU-minutes."]}}